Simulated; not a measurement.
{"formula": "Yb", "space_group": "Fm-3m", "property": "plasma frequency and Fermi velocity", "method": {"name": "r²SCAN", "program": "The DFT code and BoltzTraP2 26.3.1", "known_error": "In our tests on 28 metals, its plasma frequencies missed the measured ones by 13% in the median and were mostly too high, most of all in the magnets Fe and FeSn, at 1.7 and 2.6 times the measured."}, "notes": ["The sums over the Fermi surface are at 300 K, without spin–orbit coupling. The plasma frequency is Drude's, unscreened. All electrons are taken to have one mean free path λ, which isn't calculated. Correlations that make electrons heavier are left out.", "The remaining notes are on the crystal's structure and ground state.", "A real form can lie above another if it is made at high pressure or temperature. DFT can also misrank two forms, as r²SCAN puts rutile above anatase, and hcp Co above bcc.", "r²SCAN binds trivalent Yb too weakly, by about 0.6 eV for each Yb atom beyond its usual error, and divalent YbCl₂ by 0.4, in our tests against measurement. It also puts Yb's filled 4f levels too high, which narrows the gap of a compound of divalent Yb or closes it."], "caution": "Some of these results are doubtful; see the notes after them.", "structure": {"cell": {"a": 5.199}, "sites": [["Yb", "4a", 0, 0, 0]], "relaxed_in": "r²SCAN", "starting_structure": "a measured one from the Crystallography Open Database"}, "values": {"plasma_frequency_eV": 1.83, "rms_fermi_velocity_1e5_m_per_s": 2.53, "resistivity_times_mean_free_path_1e-16_ohm_m2": 43.8}, "ground_state": {"method": "r²SCAN", "program": "dft", "energy_above_hull_meV_per_atom": 24, "magnetic_order": "none"}, "notes_on_the_results": {"notes": ["On their own k-mesh, these sums have 0.70 states per eV and atom at the Fermi level.", "A check of the slopes at some points suggests that the interpolation makes the plasma frequency about 3% too low.", "The remaining notes are on the crystal's structure and ground state.", "Its volume ends 15% smaller than in the measured structure from which it began, which is beyond the usual error.", "The crystal lies 24 meV per atom above another structure of this formula, one from the Materials Project in space group Im-3m.", "Spin–orbit coupling takes the ground state's density of states at the Fermi level from 0.75 to 1.82 per eV per atom. So large a change may come from a sharp peak, and is then unreliable."]}, "run_times": {"this_property": ["r²SCAN single point with band energies, 13 runs (1 atom, 11×11×11 k-mesh): from 3 s (bands at 73 k-points) to 21 s (bands at 2,812 k-points) on 4 vCPUs (AMD EPYC), summing to 1.8 min.", "BoltzTraP2, band interpolation and Boltzmann transport, 5 runs (1 atom, 8 bands): from 12 s (73 irreducible k-points) to 3.0 min (3,107 irreducible k-points) on 4 vCPUs (AMD EPYC), summing to 4.2 min.", "BoltzTraP2, band interpolation and Boltzmann transport (1 atom, 8 bands, 8,436 irreducible k-points): 17 min on 32 vCPUs (AMD EPYC).", "Together these used 9.3 vCPU-hours."]}}